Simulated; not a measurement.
{"series": "Capture at the levels of Y_Zr–H_i in Hf₀.₅Zr₀.₅O₂ in hafnia's polar orthorhombic form, with Hf and Zr in alternate (001) planes", "what_changes": "the charge", "about": "These values are gathered from the members' own records, and the series may have further members that aren't given here. A pair of members is compared in the methods that have both. The methods disagree on it if two put it in opposite orders, each by more than any stated margin, and it's otherwise too close to tell if one is within that margin. Signs are counted likewise. A percentage is null where the mean size is within the margin. Agreement between methods doesn't show that they're right.", "quantities": [{"quantity": "the level above the valence band, in eV", "methods_and_checks": ["DFT, in supercells of 120 to 224 sites, with the screened hybrid HSE06, r²SCAN with 1/ε∞ of exact exchange (DD-r²SCAN), the middle-range hybrid HISS and plain r²SCAN. Each has its own band edges and its own curves, along the line between the two charges' minima. A small v is a vacancy. HSE06's levels passed their lab check, missing 55 measured ones, mostly in Si, Ge and GaN, by 0.13 eV on average (10% of the gap), while HISS's and r²SCAN's failed it. HSE06's differences within a host missed by 0.14 eV, nearly their own mean size, its only three in oxides were about 0.4 eV too shallow, and no gate oxide or silicon nitride was checked."], "members": [{"member": "(+1/0)", "note": "Its own record has further notes. It's outside the gap in r²SCAN. The search for starts, in HSE06 or r²SCAN, met a state well under its own lowest Y_Zr–H_i(+1), at this charge or another, in which the host had rearranged further or another defect had formed. That state wasn't taken as a start.", "HSE06": 0.51, "DD-r²SCAN": 0.89, "HISS": 0.98, "r²SCAN": -0.07}, {"member": "(0/-1)", "note": "-1 is never the stable charge. Its own record has further notes. It's outside the gap in r²SCAN.", "HSE06": 5.44, "DD-r²SCAN": 5.83, "HISS": 6.17, "r²SCAN": 4.57}], "agreement": {"margin": 0.03, "all methods": {"on_each_pair's_order": {"disagree": 0}}, "DD-r²SCAN against HSE06": {"on_each_member's_sign": {"agree": 2, "disagree": 0}, "on_each_pair's_order": {"disagree": 0}, "mean_difference": 0.385, "mean_absolute_difference_as_percent_of_the_mean_size": 12.9, "mean_absolute_difference_in_changes_between_members_as_percent_of_their_mean_size": 0.2}, "HISS against HSE06": {"on_each_member's_sign": {"agree": 2, "disagree": 0}, "on_each_pair's_order": {"disagree": 0}, "mean_difference": 0.6, "mean_absolute_difference_as_percent_of_the_mean_size": 20.2, "mean_absolute_difference_in_changes_between_members_as_percent_of_their_mean_size": 5.3}, "r²SCAN against HSE06": {"on_each_pair's_order": {"disagree": 0}, "mean_difference": -0.725, "mean_absolute_difference_as_percent_of_the_mean_size": 24.4, "mean_absolute_difference_in_changes_between_members_as_percent_of_their_mean_size": 5.9}}}, {"quantity": "the mean of the two charges' relaxation energies, in eV", "methods_and_checks": ["DFT, in supercells of 120 to 224 sites, with the screened hybrid HSE06, r²SCAN with 1/ε∞ of exact exchange (DD-r²SCAN), the middle-range hybrid HISS and plain r²SCAN. Each has its own band edges and its own curves, along the line between the two charges' minima. A small v is a vacancy. These missed their lab check: 20 in HSE06, mostly in GaN, were too large by 0.17 eV on average (53% of their mean), as an offset and not a factor, though changes within a host were good to 28%."], "members": [{"member": "(+1/0)", "note": "Its own record has further notes. HSE06's, DD-r²SCAN's and r²SCAN's rest on an extended curve.", "HSE06": 1.19, "DD-r²SCAN": 1.25, "HISS": 1.37}, {"member": "(0/-1)", "note": "-1 is never the stable charge. Its own record has further notes. HSE06's, DD-r²SCAN's, HISS's and r²SCAN's rest on an extended curve.", "HSE06": 1.05, "DD-r²SCAN": 1.14, "HISS": 1.11}]}, {"quantity": "the classical barrier to capturing an electron, in eV, where the level is in the gap and the curves give one under 2.5", "methods_and_checks": ["DFT, in supercells of 120 to 224 sites, with the screened hybrid HSE06, r²SCAN with 1/ε∞ of exact exchange (DD-r²SCAN), the middle-range hybrid HISS and plain r²SCAN. Each has its own band edges and its own curves, along the line between the two charges' minima. A small v is a vacancy. These missed their lab check: half of 16 in HSE06 were 0.12 to 2.3 eV where the measured activation energy is under 0.09, so a high one doesn't show that the real capture is slow."], "members": [{"member": "(+1/0)", "note": "Its own record has further notes."}, {"member": "(0/-1)", "note": "-1 is never the stable charge. Its own record has further notes. HSE06's, DD-r²SCAN's and HISS's rest on an extended curve.", "DD-r²SCAN": 0.07}]}]}